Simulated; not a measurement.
{"formula": "InGaSnF6", "space_group": "P3m1", "property": "refractive index and optical absorption", "method": {"name": "r²SCAN+rVV10 by independent particles, moved to HSE06's gap, without excitons, local fields, phonons or spin–orbit coupling", "program": "dft", "known_error": "In our tests on 54 crystals with direct gaps over 1.2 eV, it missed the refractive index measured below the gap by 3% on average, while Abbe numbers were about a quarter too high, and absorption near the edge was often only half the measured."}, "notes": ["Local fields would lower the index and the absorption most for light polarised perpendicular to its layers. In our tests on four layered semiconductors, that index less the one within the layers was 0.2 to 0.6 too high, so a large birefringence may be half the real one, and a small one many times too small or of the wrong sign.", "The onsets share the error of HSE06's gap. In our tests on 31 oxides and halides of Zn, Cd, Ga, In, Ge, Sn or Sb, HSE06's gap was nearly always narrower than the measured one, by 0.55 eV on average.", "The remaining notes are on the crystal's structure and ground state.", "The gap of a halide in r²SCAN+rVV10 is typically 25 to 35% too narrow, by our tests."], "caution": "Some of these results are doubtful; see the notes after them.", "values": {"refractive_index_at_long_wavelengths": 1.8, "electronic_permittivity": 3.23, "refractive_index_at_589_nm": 1.85, "refractive_index_at_589_nm_by_polarisation": {"across c": 1.87, "along c": 1.81}, "birefringence_at_long_wavelengths": 0.046, "birefringence_at_589_nm": 0.055, "abbe_number": 19, "onset_of_direct_absorption_at_1_per_μm_eV": 4.01, "onset_above_band_gap_eV": 0.13, "onset_of_direct_absorption_at_10_per_μm_eV": 4.35, "direct_absorption_at_589_nm_per_μm": 0, "efficiency_of_an_ideal_solar_cell_0.5_μm_thick_by_direct_absorption_percent": 0.0}, "structure": {"cell": {"a": 5.692, "c": 4.987}, "sites": [["In", "1a", 0, 0, 0], ["Ga", "1b", "1/3", "2/3", 0.4426], ["Sn", "1c", "2/3", "1/3", 0.5212], ["F", "3d", 0.174, 0.826, 0.6454], ["F", "3d", 0.4981, 0.5019, 0.2327]], "relaxed_in": "r²SCAN+rVV10", "starting_structure": "a calculated one from the Alexandria database"}, "ground_state": {"method": "r²SCAN+rVV10", "program": "dft", "energy_above_hull_meV_per_atom": 80, "magnetic_order": "none"}, "notes_on_the_results": {"notes": ["Every transition is moved up by 0.66 eV, which makes the least direct gap 4.01 eV, as in HSE06. The band gap in HSE06 is 3.88 eV, and without phonons nothing is absorbed between the two.", "The transition across r²SCAN+rVV10's least direct gap, at K, is allowed: its Kane energy 2|p|²/m is 1.46 eV, as a mean over polarisations (2.2 across c and 0.00 along c).", "Some polarisation reaches 1 per μm at 4.01 eV, and at 4.33 eV all of them do, a spread of 0.32 eV. By axis, it is first reached at 4.01 eV across c and 4.33 eV along c.", "Up to 11 eV, the mean ε₂, smoothed, has 5 peaks, of which the lowest in energy and the most prominent are 2.4 at 4.6 eV, 3.8 at 6.0 eV, 5.6 at 6.8 eV and 3.5 at 7.6 eV.", "Spin–orbit coupling, which is left out, narrows the least direct gap by 0.08 eV, and may move the onsets by as much.", "The remaining notes are on the crystal's structure and ground state.", "The crystal's relaxation began in space group P3 with 9 atoms in the primitive cell, and ended within 0.03 Å of the higher symmetry of space group P3m1."]}, "run_times": {"this_property": ["HSE06 single point with band energies (9 atoms, 4×4×4 k-mesh, bands at 2 k-points): 21 s on 16 vCPUs (AMD EPYC).", "r²SCAN+rVV10 single point with independent-particle optics, 2 runs (9 atoms, 150 k-points): 23 s (1 k-point for the optics, 16 empty bands) and 11 min (30 empty bands) on 4 vCPUs (AMD EPYC).", "Together these used 53 vCPU-minutes."]}}